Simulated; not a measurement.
{"formula": "Nb6VW5", "space_group": "Immm", "property": "plasma frequency and Fermi velocity", "method": {"name": "r²SCAN", "program": "The DFT code and BoltzTraP2 26.3.1", "known_error": "In our tests on 28 metals, its plasma frequencies missed the measured ones by 13% in the median and were mostly too high, most of all in the magnets Fe and FeSn, at 1.7 and 2.6 times the measured."}, "notes": ["BoltzTraP2 interpolated the bands from 8004 irreducible k-points. The sums over the Fermi surface are at 300 K, without spin–orbit coupling, averaged over magnetic domains. The plasma frequency is Drude's, unscreened. All electrons are taken to have one mean free path λ, which isn't calculated. Correlations that make electrons heavier are left out.", "These are the figures of the magnetic order that is given, and can change much with that order.", "The remaining notes are on the crystal's structure and ground state.", "r²SCAN can give a metal moments that are too large, or that the real one lacks, and can choose the wrong order."], "caution": "Some of these results are doubtful; see the notes after them.", "values": {"plasma_frequency_eV": 5.03, "rms_fermi_velocity_1e5_m_per_s": 4.87, "resistivity_times_mean_free_path_1e-16_ohm_m2": 10.4, "lowest_plasma_frequency_eV": 4.78, "highest_plasma_frequency_eV": 5.41, "resistivity_times_mean_free_path_along_best_axis_1e-16_ohm_m2": 8.91, "resistivity_times_mean_free_path_along_worst_axis_1e-16_ohm_m2": 11.6}, "structure": {"cell": {"a": 4.557, "b": 6.439, "c": 13.696}, "sites": [["Nb", "4g", 0, 0.2507, 0], ["Nb", "8l", 0, 0.2496, 0.3329], ["V", "2b", 0, 0.5, 0.5], ["W", "2c", 0.5, 0.5, 0], ["W", "4i", 0, 0, 0.1648], ["W", "4j", 0.5, 0, 0.333]], "relaxed_in": "r²SCAN", "starting_structure": "a calculated one from the Alexandria database"}, "ground_state": {"method": "r²SCAN", "program": "dft", "energy_above_hull_meV_per_atom": 34, "magnetic_order": "antiferromagnetic", "kind_of_order_is_decided_in_this_method": false}, "notes_on_the_results": {"notes": ["The plasma frequency is 5.41 eV along c, 4.88 along b and 4.78 along a, with a root mean square of 5.03. On their own k-mesh, these sums have 0.68 states per eV and atom at the Fermi level.", "The resistivity times λ is 8.91 × 10⁻¹⁶ Ω m² along c, 11.2 along b and 11.6 along a, with a harmonic mean of 10.4.", "These figures aren't quite converged: between the two densest k-meshes that were used, the lowest, the middle and the highest plasma frequency differ by 0.24, 0.18 and 0.15 eV, and their root mean square by 4%.", "The remaining notes are on the crystal's structure and ground state.", "The magnetic order is undecided, since the lowest states are too close to rank with confidence."]}, "run_times": {"this_property": ["r²SCAN single point with band energies, 54 runs (24 atoms, 288 k-points, spin-polarised): from 1.9 min (bands at 144 k-points) to 7.9 min (bands at 308 k-points) on 16 vCPUs, summing to 2.8 h.", "BoltzTraP2, band interpolation and Boltzmann transport, 5 runs (24 atoms): from 5 s (28 bands, 58 irreducible k-points) to 47 s (34 bands, 2,999 irreducible k-points) on 4 vCPUs, summing to 81 s.", "BoltzTraP2, band interpolation and Boltzmann transport (24 atoms, 34 bands, 8,004 irreducible k-points): 3.9 min on 32 vCPUs (AMD EPYC).", "Together these used 47 vCPU-hours."]}}